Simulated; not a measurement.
{"series": "Wurtzites with 1 Y on cation sites, in a cell of 48 formula units, stress-free", "what_changes": "the host", "about": "These values are gathered from the members' own records, and the series may have further members that aren't given here. A pair of members is compared in the methods that have both. The methods disagree on it if two put it in opposite orders, each by more than any stated margin, and it's otherwise too close to tell if one is within that margin. Signs are counted likewise. A percentage is null where the mean size is within the margin. Agreement between methods doesn't show that they're right.", "quantities": [{"quantity": "the rock salt phase's energy over the wurtzite phase's, in meV per formula unit", "methods_and_checks": ["DFT, from structures that the learned potential PET-MAD proposed. Each semilocal functional has its own relaxations, and any other method is a single point on those of r²SCAN+rVV10. Rock salt's cations are always quasi-random. The nearest checks against measurements follow, for r²SCAN+rVV10. The dopant's share past which rock salt is lower than wurtzite, against where it first appears in films: 33% off on 4 values (mark 25%). This missed our marks. It's 49% against 35 to 40% in AlScN, 37% against 58% in ZnMgO, and 19% against 30% in AlCrN."], "members": [{"member": "Al0.75Sc0.25N", "r²SCAN+rVV10": 170.2, "r²SCAN": 214.7, "PBEsol": 86.9, "LDA": 67.3, "HSE06": 173.4}, {"member": "Al0.67Sc0.33N", "r²SCAN+rVV10": 112.5, "r²SCAN": 157.6, "PBEsol": 38.6, "LDA": 17.2, "HSE06": 120.3}, {"member": "Al0.83Sc0.17N", "r²SCAN+rVV10": 223.1, "r²SCAN": 266.8, "PBEsol": 134.5, "LDA": 117.5, "HSE06": 221.1}, {"member": "Ga0.75Sc0.25N", "r²SCAN+rVV10": 455.2, "r²SCAN": 511.1, "PBEsol": 428.8, "LDA": 425.5, "HSE06": 518.6}], "agreement": {"margin": 2.0, "all methods": {"on_each_member's_sign": {"agree": 4, "disagree": 0}, "on_each_pair's_order": {"agree": 6, "disagree": 0}}, "r²SCAN against r²SCAN+rVV10": {"on_each_member's_sign": {"agree": 4, "disagree": 0}, "on_each_pair's_order": {"agree": 6, "disagree": 0}, "mean_difference": 47.3, "mean_absolute_difference_as_percent_of_the_mean_size": 19.7, "mean_absolute_difference_in_changes_between_members_as_percent_of_their_mean_size": 3.4}, "PBEsol against r²SCAN+rVV10": {"on_each_member's_sign": {"agree": 4, "disagree": 0}, "on_each_pair's_order": {"agree": 6, "disagree": 0}, "mean_difference": -68.0, "mean_absolute_difference_as_percent_of_the_mean_size": 28.3, "mean_absolute_difference_in_changes_between_members_as_percent_of_their_mean_size": 18.1}, "LDA against r²SCAN+rVV10": {"on_each_member's_sign": {"agree": 4, "disagree": 0}, "on_each_pair's_order": {"agree": 6, "disagree": 0}, "mean_difference": -83.4, "mean_absolute_difference_as_percent_of_the_mean_size": 34.7, "mean_absolute_difference_in_changes_between_members_as_percent_of_their_mean_size": 21.8}, "HSE06 against r²SCAN+rVV10": {"on_each_member's_sign": {"agree": 4, "disagree": 0}, "on_each_pair's_order": {"agree": 6, "disagree": 0}, "mean_difference": 18.1, "mean_absolute_difference_as_percent_of_the_mean_size": 8.0, "mean_absolute_difference_in_changes_between_members_as_percent_of_their_mean_size": 18.6}}}, {"quantity": "the wurtzite phase's gap, in eV", "methods_and_checks": ["DFT, from structures that the learned potential PET-MAD proposed. Each semilocal functional has its own relaxations, and any other method is a single point on those of r²SCAN+rVV10. The gap counts a defect's level. The nearest checks against measurements follow. The HSE06 gap, against AlScN, AlBN, AlYN and ZnMgO films: 12% off on 13 values (mark 10%); the changes are 39% off; 7 of 8 go the right way. This missed our marks."], "members": [{"member": "Al0.75Sc0.25N", "r²SCAN+rVV10": 3.91, "r²SCAN": 3.94, "PBEsol": 3.41, "LDA": 3.39, "HSE06": 4.76}, {"member": "Al0.67Sc0.33N", "r²SCAN+rVV10": 3.72, "r²SCAN": 3.76, "PBEsol": 3.23, "LDA": 3.19, "HSE06": 4.55}, {"member": "Al0.83Sc0.17N", "r²SCAN+rVV10": 4.21, "r²SCAN": 4.23, "PBEsol": 3.7, "LDA": 3.71, "HSE06": 5.06}, {"member": "Ga0.75Sc0.25N", "r²SCAN+rVV10": 2.8, "r²SCAN": 2.81, "PBEsol": 2.36, "LDA": 2.56, "HSE06": 3.62}], "agreement": {"margin": 0.03, "all methods": {"on_each_member's_sign": {"agree": 4, "disagree": 0}, "on_each_pair's_order": {"agree": 6, "disagree": 0}}, "r²SCAN against r²SCAN+rVV10": {"on_each_member's_sign": {"agree": 4, "disagree": 0}, "on_each_pair's_order": {"agree": 6, "disagree": 0}, "mean_difference": 0.025, "mean_absolute_difference_as_percent_of_the_mean_size": 0.7, "mean_absolute_difference_in_changes_between_members_as_percent_of_their_mean_size": 2.3}, "PBEsol against r²SCAN+rVV10": {"on_each_member's_sign": {"agree": 4, "disagree": 0}, "on_each_pair's_order": {"agree": 6, "disagree": 0}, "mean_difference": -0.485, "mean_absolute_difference_as_percent_of_the_mean_size": 13.3, "mean_absolute_difference_in_changes_between_members_as_percent_of_their_mean_size": 5.0}, "LDA against r²SCAN+rVV10": {"on_each_member's_sign": {"agree": 4, "disagree": 0}, "on_each_pair's_order": {"agree": 6, "disagree": 0}, "mean_difference": -0.448, "mean_absolute_difference_as_percent_of_the_mean_size": 12.2, "mean_absolute_difference_in_changes_between_members_as_percent_of_their_mean_size": 20.1}, "HSE06 against r²SCAN+rVV10": {"on_each_member's_sign": {"agree": 4, "disagree": 0}, "on_each_pair's_order": {"agree": 6, "disagree": 0}, "mean_difference": 0.837, "mean_absolute_difference_as_percent_of_the_mean_size": 22.9, "mean_absolute_difference_in_changes_between_members_as_percent_of_their_mean_size": 2.5}}}, {"quantity": "the barrier to uniform reversal by the layered hexagonal structure, in meV per formula unit", "methods_and_checks": ["DFT, from structures that the learned potential PET-MAD proposed. Each semilocal functional has its own relaxations, and any other method is a single point on those of r²SCAN+rVV10. A barrier is its top over the starting state, so it leaves out the larger climb from any lower structure on the way. Barriers have no measured values. The nearest checks against measurements follow, for r²SCAN+rVV10. The steepest slope of a uniform reversal's energy against its polarisation, in stress-free cells, against alloy films' coercive fields: 4.0 times as large on 9 values (mark 50%). This missed our marks. In clamped AlScN it's 6 times. Films switch by nuclei and moving walls. That slope's relative changes, against those of coercive fields: the changes are 39% off; 12 of 14 go the right way. This met our marks."], "members": [{"member": "Al0.75Sc0.25N", "r²SCAN+rVV10": 122.8, "r²SCAN": 132.0, "PBEsol": 89.4, "LDA": 84.3, "HSE06": 120.2}, {"member": "Al0.67Sc0.33N", "r²SCAN+rVV10": 84.9, "r²SCAN": 93.8, "PBEsol": 56.6, "LDA": 50.9, "HSE06": 83.3}, {"member": "Al0.83Sc0.17N", "r²SCAN+rVV10": 151.8, "r²SCAN": 161.1, "PBEsol": 116.9, "LDA": 112.7, "HSE06": 148.6}, {"member": "Ga0.75Sc0.25N", "r²SCAN+rVV10": 257.9, "r²SCAN": 268.5, "PBEsol": 237.2, "LDA": 240.7, "HSE06": 265.8}], "agreement": {"margin": 2.0, "all methods": {"on_each_member's_sign": {"agree": 4, "disagree": 0}, "on_each_pair's_order": {"agree": 6, "disagree": 0}}, "r²SCAN against r²SCAN+rVV10": {"on_each_member's_sign": {"agree": 4, "disagree": 0}, "on_each_pair's_order": {"agree": 6, "disagree": 0}, "mean_difference": 9.5, "mean_absolute_difference_as_percent_of_the_mean_size": 6.2, "mean_absolute_difference_in_changes_between_members_as_percent_of_their_mean_size": 0.9}, "PBEsol against r²SCAN+rVV10": {"on_each_member's_sign": {"agree": 4, "disagree": 0}, "on_each_pair's_order": {"agree": 6, "disagree": 0}, "mean_difference": -29.3, "mean_absolute_difference_as_percent_of_the_mean_size": 19.0, "mean_absolute_difference_in_changes_between_members_as_percent_of_their_mean_size": 8.7}, "LDA against r²SCAN+rVV10": {"on_each_member's_sign": {"agree": 4, "disagree": 0}, "on_each_pair's_order": {"agree": 6, "disagree": 0}, "mean_difference": -32.2, "mean_absolute_difference_as_percent_of_the_mean_size": 20.9, "mean_absolute_difference_in_changes_between_members_as_percent_of_their_mean_size": 12.8}, "HSE06 against r²SCAN+rVV10": {"on_each_member's_sign": {"agree": 4, "disagree": 0}, "on_each_pair's_order": {"agree": 6, "disagree": 0}, "mean_difference": 0.125, "mean_absolute_difference_as_percent_of_the_mean_size": 2.5, "mean_absolute_difference_in_changes_between_members_as_percent_of_their_mean_size": 6.3}}}, {"quantity": "the barrier on the lowest free path found, in meV per formula unit", "methods_and_checks": ["DFT, from structures that the learned potential PET-MAD proposed. Each semilocal functional has its own relaxations, and any other method is a single point on those of r²SCAN+rVV10. A barrier is its top over the starting state, so it leaves out the larger climb from any lower structure on the way. On a free path the rows of atoms needn't reverse in step, so its barrier depends on the cell's size. The main method is r²SCAN+rVV10. The other methods have only the saddle that is highest in the main one. Barriers have no measured values. The nearest checks against measurements follow, for r²SCAN+rVV10. The steepest slope of a uniform reversal's energy against its polarisation, in stress-free cells, against alloy films' coercive fields: 4.0 times as large on 9 values (mark 50%). This missed our marks. In clamped AlScN it's 6 times. Films switch by nuclei and moving walls. That slope's relative changes, against those of coercive fields: the changes are 39% off; 12 of 14 go the right way. This met our marks."], "members": [{"member": "Al0.75Sc0.25N", "r²SCAN+rVV10": 73.8, "r²SCAN": 71.6, "PBEsol": 66.5, "LDA": 68.9, "HSE06": 70.4}, {"member": "Al0.67Sc0.33N", "note": "Its own record lists a doubt. In LDA no saddle was found near the free path's top, so it has no value there.", "r²SCAN+rVV10": 64.6, "r²SCAN": 61.4, "PBEsol": 59.3, "HSE06": 59.6}, {"member": "Al0.83Sc0.17N", "r²SCAN+rVV10": 76.8, "r²SCAN": 73.9, "PBEsol": 73.0, "LDA": 75.8, "HSE06": 73.3}, {"member": "Ga0.75Sc0.25N", "r²SCAN+rVV10": 93.0, "r²SCAN": 88.8, "PBEsol": 87.1, "LDA": 92.2, "HSE06": 86.1}], "agreement": {"margin": 2.0, "all methods": {"on_each_member's_sign": {"agree": 4, "disagree": 0}, "on_each_pair's_order": {"agree": 6, "disagree": 0}}, "r²SCAN against r²SCAN+rVV10": {"on_each_member's_sign": {"agree": 4, "disagree": 0}, "on_each_pair's_order": {"agree": 6, "disagree": 0}, "mean_difference": -3.12, "mean_absolute_difference_as_percent_of_the_mean_size": 4.1, "mean_absolute_difference_in_changes_between_members_as_percent_of_their_mean_size": 7.1}, "PBEsol against r²SCAN+rVV10": {"on_each_member's_sign": {"agree": 4, "disagree": 0}, "on_each_pair's_order": {"agree": 6, "disagree": 0}, "mean_difference": -5.57, "mean_absolute_difference_as_percent_of_the_mean_size": 7.2, "mean_absolute_difference_in_changes_between_members_as_percent_of_their_mean_size": 12.6}, "HSE06 against r²SCAN+rVV10": {"on_each_member's_sign": {"agree": 4, "disagree": 0}, "on_each_pair's_order": {"agree": 6, "disagree": 0}, "mean_difference": -4.7, "mean_absolute_difference_as_percent_of_the_mean_size": 6.1, "mean_absolute_difference_in_changes_between_members_as_percent_of_their_mean_size": 13.6}, "LDA against r²SCAN+rVV10": {"on_each_member's_sign": {"agree": 3, "disagree": 0}, "on_each_pair's_order": {"agree": 3, "disagree": 0}, "mean_difference": -2.23, "mean_absolute_difference_as_percent_of_the_mean_size": 2.8, "mean_absolute_difference_in_changes_between_members_as_percent_of_their_mean_size": 21.4}}}, {"quantity": "the polarisation that reverses by the layered hexagonal structure, in μC/cm²", "methods_and_checks": ["DFT, from structures that the learned potential PET-MAD proposed. Each semilocal functional has its own relaxations, and any other method is a single point on those of r²SCAN+rVV10. The nearest checks against measurements follow, for r²SCAN+rVV10. The polarisation, against the remanent one of AlScN, AlBN, AlYN, AlGdN, GaScN and ZnMgO films: 7% off on 15 values (mark 10%); the changes are 37% off; 6 of 6 go the right way. This met our marks."], "members": [{"member": "Al0.75Sc0.25N", "r²SCAN+rVV10": 116.0, "r²SCAN": 116.3, "PBEsol": 114.6, "LDA": 115.6}, {"member": "Al0.67Sc0.33N", "r²SCAN+rVV10": 108.7, "r²SCAN": 109.5, "PBEsol": 106.5, "LDA": 106.7}, {"member": "Al0.83Sc0.17N", "r²SCAN+rVV10": 122.7, "r²SCAN": 122.7, "PBEsol": 121.4, "LDA": 123.0}, {"member": "Ga0.75Sc0.25N", "r²SCAN+rVV10": 119.9, "r²SCAN": 119.7, "PBEsol": 119.9, "LDA": 122.1}], "agreement": {"margin": 0.3, "all methods": {"on_each_member's_sign": {"agree": 4, "disagree": 0}, "on_each_pair's_order": {"agree": 6, "disagree": 0}}, "r²SCAN against r²SCAN+rVV10": {"on_each_member's_sign": {"agree": 4, "disagree": 0}, "on_each_pair's_order": {"agree": 6, "disagree": 0}, "mean_difference": 0.225, "mean_absolute_difference_as_percent_of_the_mean_size": 0.3, "mean_absolute_difference_in_changes_between_members_as_percent_of_their_mean_size": 7.2}, "PBEsol against r²SCAN+rVV10": {"on_each_member's_sign": {"agree": 4, "disagree": 0}, "on_each_pair's_order": {"agree": 6, "disagree": 0}, "mean_difference": -1.23, "mean_absolute_difference_as_percent_of_the_mean_size": 1.0, "mean_absolute_difference_in_changes_between_members_as_percent_of_their_mean_size": 14.6}, "LDA against r²SCAN+rVV10": {"on_each_member's_sign": {"agree": 4, "disagree": 0}, "on_each_pair's_order": {"agree": 6, "disagree": 0}, "mean_difference": 0.025, "mean_absolute_difference_as_percent_of_the_mean_size": 1.0, "mean_absolute_difference_in_changes_between_members_as_percent_of_their_mean_size": 29.0}}}]}